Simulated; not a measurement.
{"material": "ZrO2 with Sr on 3.12% of the cation sites, compensating vacancies on 1.56% of the O sites and uncompensated vacancies on 3.12% of the O sites, stress-free", "series": ["ZrO2 with 1 Sr on cation sites, 1 anion vacancy and n uncompensated anion vacancies, in a cell of 32 formula units, stress-free: the number n changes", "Fluorite oxides with 1 Sr on cation sites, 1 anion vacancy and 2 uncompensated anion vacancies, in a cell of 32 formula units, stress-free: the host changes", "ZrO2 with 1 X on cation sites, 1 anion vacancy and 2 uncompensated anion vacancies, in a cell of 32 formula units, stress-free: the element X changes"], "method": "Plane-wave PAW DFT in our DFT code, with static nuclei, in a neutral periodic cell of 32 formula units, Zr31SrO61. Structures were searched with the learned potential PET-MAD, which also proposed the steps, and relaxed on r²SCAN+rVV10's forces at the k-point (¼, ¼, ¼). Values in r²SCAN, PBEsol and LDA are each relaxed again in that functional, on its own lattice, and HSE06's are single points on the r²SCAN+rVV10 structures. Energies, gaps and charges are taken on four k-points that include Γ, after a search for lower electronic states, which also tries spin in the main method, and in the others if the gap is narrow. A gap is between the last filled and the first empty level there, a defect's included. The smooth cutoff is centred at 570 eV, or 510 eV in HSE06. The cell's edges are free and its angles held. The polar phase's long axis is a, its polar and spacer layers alternate along b, and its polar axis is c. Space groups are those of the pure oxides. The starting state was tested for a plateau by relaxing its atoms further, towards 0.001 eV/Å, and then its cell if they moved, and any fall of over 0.5 meV per formula unit was kept. The reversed states and any minimum on a route weren't tested so. The cations are in one fixed quasi-random arrangement. VASP 6.6.1 repeated the r²SCAN+rVV10 points at (¼, ¼, ¼) and 600 eV. Coordinations are Hoppe's effective ones, with their weighted bond lengths. The dopants' and vacancies' sites aren't searched again in the reversed state, so it can differ in energy. Uniform reversal is a climbing elastic band on which the rows of anions along c are held in step, as is the ions' net shift along a and b. The atoms are otherwise free. A barrier is its top over the starting state. That top wasn't tested for a second unstable direction, so a lower way may lie beside it. The polarisation is half the charge that a reversal moves along c, by Berry phases. Those phases, and the images' and the reversed state's energies, are at (¼, ¼, ¼). The steepest slope is the field along c at which the band's own path would run downhill throughout. Nothing is relaxed in a field, so it only estimates the intrinsic coercive field. Real films switch by nuclei and moving walls, at lower fields. The free path holds no atoms, and its barrier depends on the cell's size. It was searched with PET-MAD, on which its way between the saddles rests. The other methods have only the saddle that is highest in the main one. PET-MAD would relax an uncompensated vacancy as a charged one, so it searched with those filled, and DFT refined the summits with them empty. So a path that begins at such a vacancy wasn't looked for.", "known_errors": ["The checks against measurements give mean differences, for r²SCAN+rVV10 unless another method is named. Our marks were set beforehand. A value's is in brackets, and changes between compositions or stresses have to be within 50% of their size, with 80% going the right way.", "The polarisation by the tetragonal route, against spontaneous ones inferred from Y-doped HfO2 films: 12% off on 3 values (mark 20%). This met our marks.", "That polarisation, against √3 times the remanent one of (111) HfO2 films with Ce, Y or Zr: 2.1 times as large on 5 values (mark 20%); the changes are 46% off; 2 of 2 go the right way. This missed our marks. A remanent value counts only the part of a film that is polar and switches.", "The steepest slope of a uniform reversal's energy against its polarisation, on the route where it's least, against the coercive fields along c of (111) HfO2 films with Ce, Y or Zr: 7.7 times as large on 5 values (mark 50%). This missed our marks. Films switch by nuclei and moving walls.", "Barriers have no measured values. Other dopants weren't checked, nor the effects of vacancies or strain.", "VASP's r²SCAN+rVV10 differs by 4% on 22 barriers (of 74 meV per formula unit on average).", "In undoped crystals, on 24 barriers (of 106 meV per formula unit on average), the differences from the RPA are 5% for r²SCAN+rVV10, 7% for r²SCAN, 5% for PBEsol, 9% for LDA and 12% for HSE06.", "The free path is searched twice, the second time harder, and the lower sound one is kept. ", "Our DFT code warns that the Berry phases' mesh is coarse, but 2×2×4 k-points changed 15 polarisations by 0.3% at most.", "Another quasi-random arrangement of the dopants changed 48 uniform barriers by 11% on average, and 37 meV per formula unit at most."], "doubts": ["Some of these results are doubtful; see the notes after them."], "starting_state": {"r²SCAN+rVV10": {"a_b_c_A": [5.279, 5.064, 5.093], "volume_per_cation_site_A3": 34.03, "by_element": {"Sr": {"coordination": 6.2, "bond_A": 2.443, "bader_charge_e": 1.59}, "Zr": {"coordination": 6.4, "bond_A": 2.14, "bader_charge_e": 2.6}, "O": {"coordination": 3.3, "bond_A": 2.142, "bader_charge_e": -1.35}}, "mean_anion_shifts_from_fluorite_A": {"tetragonal_along_a": 0.358, "polar_along_c": 0.281, "antipolar_along_c": 0.279}}, "gap_eV": {"r²SCAN+rVV10": 1.53, "HSE06": 2.11}}, "uniform_reversal": {"by the tetragonal structure": {"motion": "The threefold oxygens go back through their fluorite sites, and the same layers end polar.", "barrier_meV_per_formula_unit": {"r²SCAN+rVV10": 39.9, "r²SCAN": 38.6, "PBEsol": 38.7, "HSE06": 37.1, "r²SCAN+rVV10 in VASP": 39.5}, "polarisation_uC_per_cm2": {"r²SCAN+rVV10": 45.6, "r²SCAN": 43.8, "PBEsol": 46.9}, "steepest_slope_as_a_field_there_and_back_MV_per_cm": {"r²SCAN+rVV10": [7.5, 4.1], "r²SCAN": [7.4, 2.9], "PBEsol": [7.5, 4.1]}, "reversed_state's_energy_meV_per_formula_unit": {"r²SCAN+rVV10": 33.5, "r²SCAN": 32.0, "PBEsol": 30.6}, "r²SCAN+rVV10": {"tetragonal_minimum": "yes", "anions'_mean_travel_against_the_cations_A": 0.513, "effective_charge_of_an_anion_over_that_travel_e": -1.98, "images": {"charge_switched_uC_per_cm2": [0.0, 6.2, 12.9, 19.2, 25.4, 35.0, 46.5, 53.8, 61.3, 69.0, 76.6, 84.7, 91.1], "energy_meV_per_formula_unit": [0.0, 4.3, 14.6, 23.0, 25.9, 20.6, 14.1, 18.2, 27.3, 36.3, 39.8, 36.2, 33.5], "largest_force_left_eV_per_A": 0.04}}, "top": {"r²SCAN+rVV10": {"a_b_c_A": [5.241, 5.101, 5.104], "volume_per_cation_site_A3": 34.12, "by_element": {"Sr": {"coordination": 6.6, "bond_A": 2.41, "bader_charge_e": 1.59}, "Zr": {"coordination": 6.2, "bond_A": 2.136, "bader_charge_e": 2.61}, "O": {"coordination": 3.2, "bond_A": 2.14, "bader_charge_e": -1.35}}, "mean_anion_shifts_from_fluorite_A": {"tetragonal_along_a": 0.305, "polar_along_c": -0.143, "antipolar_along_c": -0.112}}, "gap_eV": {"r²SCAN+rVV10": 1.42, "HSE06": 2.06}}}, "with the layers changing roles": {"motion": "The spacer layers turn polar as the polar ones turn into spacers. Halfway is the Pbcn structure, or the tetragonal one where the antipolar shift vanishes.", "barrier_meV_per_formula_unit": {"r²SCAN+rVV10": 40.5, "r²SCAN": 39.4, "PBEsol": 39.8, "HSE06": 38.9, "r²SCAN+rVV10 in VASP": 40.0}, "polarisation_uC_per_cm2": {"r²SCAN+rVV10": 46.2, "r²SCAN": 44.1, "PBEsol": 47.3, "LDA": 49.1}, "steepest_slope_as_a_field_there_and_back_MV_per_cm": {"r²SCAN": [7.7, 3.9], "PBEsol": [8.0, 4.0], "LDA": [7.5, 5.5]}, "reversed_state's_energy_meV_per_formula_unit": {"r²SCAN+rVV10": 30.4, "r²SCAN": 29.3, "PBEsol": 29.0, "LDA": 28.8}, "no_field": "In r²SCAN+rVV10 the band takes another way, or is too irregular for one.", "antipolar_shift_near_halfway_A": {"r²SCAN+rVV10": 0.03, "r²SCAN": 0.04, "PBEsol": 0.03, "LDA": 0.02}, "r²SCAN+rVV10": {"anions'_mean_travel_against_the_cations_A": 0.508, "effective_charge_of_an_anion_over_that_travel_e": -2.03, "images": {"charge_switched_uC_per_cm2": [0.0, 3.2, 6.3, 9.4, 12.6, 16.0, 19.4, 22.9, 26.6, 34.2, 42.6, 46.8, 43.9, 47.7, 53.2, 58.3, 63.0, 67.3, 71.6, 74.8, 79.1, 82.5, 85.9, 89.1, 92.4], "energy_meV_per_formula_unit": [0.0, 1.1, 4.3, 8.8, 14.1, 19.4, 23.9, 26.8, 27.9, 25.1, 20.4, 20.2, 20.2, 20.3, 23.3, 28.4, 33.6, 37.7, 40.0, 40.3, 38.9, 36.4, 33.6, 31.4, 30.4], "largest_force_left_eV_per_A": 0.07}}, "top": {"r²SCAN+rVV10": {"a_b_c_A": [5.246, 5.095, 5.105], "volume_per_cation_site_A3": 34.12, "by_element": {"Sr": {"coordination": 6.6, "bond_A": 2.423, "bader_charge_e": 1.58}, "Zr": {"coordination": 6.2, "bond_A": 2.137, "bader_charge_e": 2.61}, "O": {"coordination": 3.2, "bond_A": 2.14, "bader_charge_e": -1.35}}, "mean_anion_shifts_from_fluorite_A": {"tetragonal_along_a": 0.303, "polar_along_c": -0.128, "antipolar_along_c": 0.129}}, "gap_eV": {"r²SCAN+rVV10": 1.29, "HSE06": 1.9}}}, "across the cation planes": {"motion": "The threefold oxygens go on through a plane of cations, by the Pbcm structure. That moves charge the opposite way to the other two routes.", "barrier_meV_per_formula_unit": {"r²SCAN+rVV10": 122.6, "r²SCAN": 137.6, "PBEsol": 125.2, "LDA": 117.0, "HSE06": 159.4, "r²SCAN+rVV10 in VASP": 122.8}, "polarisation_uC_per_cm2": {"r²SCAN+rVV10": 64.4, "r²SCAN": 66.0, "PBEsol": 64.3, "LDA": 64.2}, "steepest_slope_as_a_field_there_and_back_MV_per_cm": {"r²SCAN+rVV10": [13.1, 12.6], "r²SCAN": [14.2, 13.6], "PBEsol": [13.6, 13.1], "LDA": [13.0, 12.5]}, "reversed_state's_energy_meV_per_formula_unit": {"r²SCAN+rVV10": 11.9, "r²SCAN": 12.2, "PBEsol": 10.7, "LDA": 11.3}, "r²SCAN+rVV10": {"anions'_mean_travel_against_the_cations_A": 0.713, "effective_charge_of_an_anion_over_that_travel_e": -2.01, "images": {"charge_switched_uC_per_cm2": [0.0, 7.8, 17.4, 29.9, 46.9, 66.6, 82.2, 96.7, 109.6, 120.3, 128.8], "energy_meV_per_formula_unit": [0.0, 6.3, 26.7, 60.7, 102.0, 122.2, 109.3, 77.8, 43.7, 19.7, 11.9], "largest_force_left_eV_per_A": 0.07}}, "top": {"r²SCAN+rVV10": {"a_b_c_A": [5.314, 5.027, 4.936], "volume_per_cation_site_A3": 32.96, "by_element": {"Sr": {"coordination": 6.2, "bond_A": 2.452, "bader_charge_e": 1.58}, "Zr": {"coordination": 5.9, "bond_A": 2.127, "bader_charge_e": 2.59}, "O": {"coordination": 3.0, "bond_A": 2.118, "bader_charge_e": -1.34}}, "mean_anion_shifts_from_fluorite_A": {"tetragonal_along_a": 0.385, "polar_along_c": 0.633, "antipolar_along_c": 0.634}}, "gap_eV": {"r²SCAN+rVV10": 1.26, "HSE06": 1.82}}}}, "easiest_uniform_route": {"r²SCAN+rVV10": "by the tetragonal structure or with the layers changing roles (within 2 meV)", "r²SCAN": "by the tetragonal structure or with the layers changing roles (within 2 meV)", "PBEsol": "by the tetragonal structure or with the layers changing roles (within 2 meV)", "HSE06": "by the tetragonal structure or with the layers changing roles (within 2 meV)", "r²SCAN+rVV10 in VASP": "by the tetragonal structure or with the layers changing roles (within 2 meV)"}, "lowest_free_path_found": {"search": "PET-MAD relaxed 14 paths, towards 3 reversed states. The one that was kept, by its r²SCAN+rVV10 top, began as the route by the tetragonal structure, taken as a moving front. It has 2 high summits in PET-MAD, of which r²SCAN+rVV10 refined 2.", "barrier_meV_per_formula_unit": null}, "changes": {"from": "ZrO2 with Sr on 3.12% of the cation sites and compensating vacancies on 1.56% of the O sites, stress-free", "the barrier to uniform reversal by the tetragonal structure, in meV per formula unit": {"r²SCAN+rVV10": 2.1, "r²SCAN": 2.2, "PBEsol": 2.8, "HSE06": 2.2, "methods_agree_on_the_sign": "yes among these, but there is no value in LDA"}, "the barrier to uniform reversal with the layers changing roles, in meV per formula unit": {"r²SCAN+rVV10": -3.6, "r²SCAN": -2.7, "PBEsol": -2.7, "HSE06": -2.8, "methods_agree_on_the_sign": "yes"}, "the barrier to uniform reversal across the cation planes, in meV per formula unit": {"r²SCAN+rVV10": -5.4, "r²SCAN": -2.0, "PBEsol": -7.5, "LDA": -13.2, "HSE06": 0.2, "methods_agree_on_the_sign": "too close to tell"}, "the polarisation that reverses by the tetragonal structure, in μC/cm²": {"r²SCAN+rVV10": -2.4, "r²SCAN": -2.4, "PBEsol": -1.9, "methods_agree_on_the_sign": "yes among these, but there is no value in LDA"}, "the polarisation that reverses across the cation planes, in μC/cm²": {"r²SCAN+rVV10": -0.1, "r²SCAN": 0.1, "PBEsol": -0.3, "LDA": -0.4, "methods_agree_on_the_sign": "too close to tell"}}, "r²SCAN+rVV10_structure_at_the_top_by_the_tetragonal_structure": {"cell_A": [[10.482, 0.0, 0.0], [0.0, 10.202, 0.0], [0.0, 0.0, 10.209]], "fractional_positions": {"Sr": "0.9930 0.9957 0.0197", "Zr": "0.0004 0.0076 0.5292; 0.0074 0.2426 0.2755; 0.0109 0.2468 0.7770; 0.9947 0.5044 0.0273; 0.9954 0.5041 0.5241; 0.0037 0.7512 0.2817; 0.0130 0.7293 0.7564; 0.2571 0.0039 0.2737; 0.2623 0.0105 0.7823; 0.2391 0.2454 0.0274; 0.2417 0.2495 0.5269; 0.2594 0.5064 0.2789; 0.2649 0.5111 0.7822; 0.2368 0.7462 0.0286; 0.2465 0.7562 0.5250; 0.4929 0.0047 0.0293; 0.4894 0.0092 0.5265; 0.5055 0.2464 0.2774; 0.5121 0.2525 0.7772; 0.4895 0.5047 0.0299; 0.4903 0.5089 0.5265; 0.5089 0.7467 0.2814; 0.5223 0.7501 0.7844; 0.7571 0.0089 0.2794; 0.7429 0.0136 0.7669; 0.7418 0.2424 0.0283; 0.7463 0.2558 0.5219; 0.7574 0.5055 0.2776; 0.7636 0.5077 0.7800; 0.7412 0.7390 0.0427; 0.7533 0.7596 0.5282", "O": "0.1467 0.1205 0.1546; 0.1055 0.1175 0.3996; 0.1476 0.1109 0.6441; 0.1206 0.1291 0.8880; 0.0753 0.3511 0.1186; 0.1659 0.3603 0.3732; 0.0805 0.3506 0.6200; 0.1704 0.3676 0.8759; 0.1457 0.6022 0.1432; 0.1066 0.6203 0.3965; 0.1444 0.6146 0.6470; 0.1121 0.6185 0.8972; 0.1012 0.8439 0.1436; 0.1594 0.8680 0.3834; 0.0909 0.8549 0.6222; 0.1577 0.8648 0.8766; 0.3936 0.1357 0.1498; 0.3549 0.1361 0.3987; 0.3953 0.1446 0.6487; 0.3629 0.1407 0.9020; 0.3318 0.3947 0.1217; 0.4170 0.3954 0.3737; 0.3294 0.4048 0.6184; 0.4220 0.4029 0.8674; 0.3990 0.6348 0.1533; 0.3561 0.6370 0.4010; 0.4058 0.6461 0.6508; 0.3635 0.6430 0.9011; 0.3384 0.8949 0.1209; 0.4100 0.8919 0.3796; 0.3375 0.9012 0.6239; 0.4226 0.8983 0.8696; 0.6384 0.1077 0.1453; 0.6051 0.1173 0.3961; 0.6426 0.1305 0.6434; 0.6048 0.1170 0.8951; 0.5837 0.3589 0.1265; 0.6655 0.3558 0.3719; 0.5863 0.3710 0.6266; 0.6718 0.3567 0.8723; 0.6079 0.6120 0.3933; 0.6617 0.6330 0.6556; 0.6144 0.6173 0.9118; 0.5838 0.8481 0.1250; 0.6578 0.8651 0.3869; 0.5992 0.8811 0.6414; 0.6831 0.8661 0.8879; 0.8764 0.1477 0.1590; 0.8578 0.1295 0.4055; 0.8938 0.1312 0.6482; 0.8516 0.1335 0.8894; 0.8248 0.4054 0.1091; 0.9129 0.3899 0.3691; 0.8331 0.4056 0.6181; 0.9219 0.4010 0.8667; 0.8924 0.6318 0.1545; 0.8537 0.6287 0.4124; 0.8653 0.6569 0.8900; 0.8362 0.8770 0.1493; 0.9040 0.8817 0.4002; 0.8562 0.8686 0.6702"}}, "notes_on_the_results": {"doubts": ["In LDA, the reversed state of the route by the tetragonal structure distorted past our own limits for counting it as that phase, or changed its variant. It ended 0.31 Å rms from the pure polar phase, with 5 atoms over 0.7 Å from its sites, and 50% of the way to the tetragonal phase.", "A force of 0.54 eV/Å is left in the free path's top, so its energy isn't given.", "r²SCAN+rVV10 found no saddle near the free path's top, which was only relaxed across PET-MAD's path, and wasn't relaxed in other functionals.", "The free path's top lies at 1.14 eV a cell in PET-MAD and 0.81 in r²SCAN+rVV10, where an atom has moved 0.86 Å from the path. So the search is a poor guide here, and it wasn't tested that this saddle still joins the two states."]}, "run_times": ["tighter r²SCAN+rVV10 relaxations of the phases in our DFT code, 4 runs (93 atoms): 68 to 85 s each on 8 vCPUs (AMD EPYC 9755).", "one route's r²SCAN+rVV10 relaxations and elastic bands in our DFT code, with starts and steps from PET-MAD, 3 runs (93 atoms): 1,007 to 7,823 s each on 8 vCPUs (AMD EPYC 9755).", "a search for paths with PET-MAD, and its r²SCAN+rVV10 saddles in our DFT code, 2 runs (93 atoms): 3,315 to 3,846 s each on 16 vCPUs (AMD EPYC 9755).", "r²SCAN+rVV10 single points in our DFT code, with a search for lower electronic states and Bader charges (93 atoms): 2,850 s on 8 vCPUs (AMD EPYC 9755).", "the phases, bands and saddle relaxed again in r²SCAN, in our DFT code, with steps from PET-MAD (93 atoms): 7,757 s on 8 vCPUs (AMD EPYC 9755).", "tighter r²SCAN relaxations of the phases in our DFT code (93 atoms): 621 s on 8 vCPUs (AMD EPYC 9755).", "r²SCAN single points in our DFT code, with a search for lower electronic states (93 atoms): 734 s on 8 vCPUs (AMD EPYC 9755).", "the phases, bands and saddle relaxed again in PBEsol, in our DFT code, with steps from PET-MAD (93 atoms): 2,403 s on 8 vCPUs (AMD EPYC 9755).", "tighter PBEsol relaxations of the phases in our DFT code (93 atoms): 390 s on 8 vCPUs (AMD EPYC 9755).", "PBEsol single points in our DFT code, with a search for lower electronic states (93 atoms): 277 s on 8 vCPUs (AMD EPYC 9755).", "the phases, bands and saddle relaxed again in LDA, in our DFT code, with steps from PET-MAD (93 atoms): 2,852 s on 8 vCPUs (AMD EPYC 9755).", "tighter LDA relaxations of the phases in our DFT code (93 atoms): 159 s on 8 vCPUs (AMD EPYC 9755).", "LDA single points in our DFT code, with a search for lower electronic states (93 atoms): 226 s on 8 vCPUs (AMD EPYC 9755).", "HSE06 single points in our DFT code, with a search for lower electronic states (93 atoms): 219 s on one H100.", "r²SCAN+rVV10 single points in our DFT code, with a search for lower electronic states and Berry phases (93 atoms): 2,888 s on 8 vCPUs (AMD EPYC 9755).", "r²SCAN single points in our DFT code, with a search for lower electronic states and Berry phases (93 atoms): 2,217 s on 8 vCPUs (AMD EPYC 9755).", "PBEsol single points in our DFT code, with a search for lower electronic states and Berry phases (93 atoms): 528 s on 8 vCPUs (AMD EPYC 9755).", "LDA single points in our DFT code, with a search for lower electronic states and Berry phases (93 atoms): 483 s on 8 vCPUs (AMD EPYC 9755)."]}